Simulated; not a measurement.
{"formula": "C14H17NO3", "space_group": "P-1", "property": "electric field gradients and quadrupole couplings", "method": {"name": "r²SCAN+rVV10", "program": "dft", "known_error": "In our tests on 74 crystals, 83 quadrupole couplings of various elements lay typically 10% from the measured ones, and within 25% four times in five, though small ones can be far off."}, "notes": ["The gradients are for atoms at rest. Vzz is the tensor's principal value of largest size. A coupling is the size of eQVzz/h, for the isotope's tabulated quadrupole moment Q (Stone, IAEA, INDC(NDS)-0833, 2021). A site's number counts its element's sites in the structure's order.", "Our tests had no ²H, and no ¹⁴N in a molecule. Where water or a CH₃, NH₃ or NH₄ group turns, a measured coupling is an average, and can be far smaller.", "The remaining notes are on the crystal's structure and ground state.", "In a crystal of molecules, the gap in r²SCAN+rVV10 was typically 35 to 45% narrower than by G₀W₀ in our tests."], "caution": "Some of these results are doubtful; see the notes after them.", "values": {"sites": {"C1": {"Vzz_1e21_V_per_m2": 1.71, "asymmetry": 0.93}, "C2": {"Vzz_1e21_V_per_m2": 3.27, "asymmetry": 0.1}, "C3": {"Vzz_1e21_V_per_m2": 0.69, "asymmetry": 0.14}, "C4": {"Vzz_1e21_V_per_m2": 2.6, "asymmetry": 0.27}, "C5": {"Vzz_1e21_V_per_m2": 3.59, "asymmetry": 0.91}, "C6": {"Vzz_1e21_V_per_m2": 3.97, "asymmetry": 0.29}, "C7": {"Vzz_1e21_V_per_m2": 3.73, "asymmetry": 0.7}, "C8": {"Vzz_1e21_V_per_m2": 2.88, "asymmetry": 0.07}, "C9": {"Vzz_1e21_V_per_m2": -0.56, "asymmetry": 0.94}, "C10": {"Vzz_1e21_V_per_m2": -2.93, "asymmetry": 0.15}, "C11": {"Vzz_1e21_V_per_m2": 0.79, "asymmetry": 0.47}, "C12": {"Vzz_1e21_V_per_m2": 1.96, "asymmetry": 0.41}, "C13": {"Vzz_1e21_V_per_m2": 0.86, "asymmetry": 0.24}, "C14": {"Vzz_1e21_V_per_m2": 3.13, "asymmetry": 0.18}, "H1": {"Vzz_1e21_V_per_m2": 2.85, "asymmetry": 0.03, "isotope": "2H", "quadrupole_coupling_size_MHz": 0.197, "highest_NQR_line_MHz": 0.149}, "H2": {"Vzz_1e21_V_per_m2": 2.9, "asymmetry": 0.05, "isotope": "2H", "quadrupole_coupling_size_MHz": 0.2, "highest_NQR_line_MHz": 0.153}, "H3": {"Vzz_1e21_V_per_m2": 2.92, "asymmetry": 0.08, "isotope": "2H", "quadrupole_coupling_size_MHz": 0.202, "highest_NQR_line_MHz": 0.156}, "H4": {"Vzz_1e21_V_per_m2": 2.94, "asymmetry": 0.07, "isotope": "2H", "quadrupole_coupling_size_MHz": 0.203, "highest_NQR_line_MHz": 0.156}, "H5": {"Vzz_1e21_V_per_m2": 2.85, "asymmetry": 0.03, "isotope": "2H", "quadrupole_coupling_size_MHz": 0.197, "highest_NQR_line_MHz": 0.149}, "H6": {"Vzz_1e21_V_per_m2": 2.8, "asymmetry": 0.07, "isotope": "2H", "quadrupole_coupling_size_MHz": 0.194, "highest_NQR_line_MHz": 0.148}, "H7": {"Vzz_1e21_V_per_m2": 2.83, "asymmetry": 0.03, "isotope": "2H", "quadrupole_coupling_size_MHz": 0.195, "highest_NQR_line_MHz": 0.148}, "H8": {"Vzz_1e21_V_per_m2": 2.87, "asymmetry": 0.05, "isotope": "2H", "quadrupole_coupling_size_MHz": 0.199, "highest_NQR_line_MHz": 0.151}, "H9": {"Vzz_1e21_V_per_m2": 2.75, "asymmetry": 0.05, "isotope": "2H", "quadrupole_coupling_size_MHz": 0.19, "highest_NQR_line_MHz": 0.145}, "H10": {"Vzz_1e21_V_per_m2": 2.75, "asymmetry": 0.03, "isotope": "2H", "quadrupole_coupling_size_MHz": 0.19, "highest_NQR_line_MHz": 0.144}, "H11": {"Vzz_1e21_V_per_m2": 2.91, "asymmetry": 0.06, "isotope": "2H", "quadrupole_coupling_size_MHz": 0.201, "highest_NQR_line_MHz": 0.154}, "H12": {"Vzz_1e21_V_per_m2": 2.8, "asymmetry": 0.04, "isotope": "2H", "quadrupole_coupling_size_MHz": 0.193, "highest_NQR_line_MHz": 0.147}, "H13": {"Vzz_1e21_V_per_m2": 2.75, "asymmetry": 0.04, "isotope": "2H", "quadrupole_coupling_size_MHz": 0.19, "highest_NQR_line_MHz": 0.144}, "H14": {"Vzz_1e21_V_per_m2": 3.35, "asymmetry": 0.2, "isotope": "2H", "quadrupole_coupling_size_MHz": 0.232, "highest_NQR_line_MHz": 0.185}, "H15": {"Vzz_1e21_V_per_m2": 2.78, "asymmetry": 0.03, "isotope": "2H", "quadrupole_coupling_size_MHz": 0.192, "highest_NQR_line_MHz": 0.146}, "H16": {"Vzz_1e21_V_per_m2": 2.24, "asymmetry": 0.18, "isotope": "2H", "quadrupole_coupling_size_MHz": 0.155, "highest_NQR_line_MHz": 0.123}, "H17": {"Vzz_1e21_V_per_m2": 2.78, "asymmetry": 0.03, "isotope": "2H", "quadrupole_coupling_size_MHz": 0.192, "highest_NQR_line_MHz": 0.145}, "O1": {"Vzz_1e21_V_per_m2": -15.5, "asymmetry": 0.19, "isotope": "17O", "quadrupole_coupling_size_MHz": 9.62, "highest_NQR_line_MHz": 2.87}, "O2": {"Vzz_1e21_V_per_m2": -12.4, "asymmetry": 0.51, "isotope": "17O", "quadrupole_coupling_size_MHz": 7.69, "highest_NQR_line_MHz": 2.21}, "O3": {"Vzz_1e21_V_per_m2": 12.4, "asymmetry": 0.19, "isotope": "17O", "quadrupole_coupling_size_MHz": 7.65, "highest_NQR_line_MHz": 2.28}, "N": {"Vzz_1e21_V_per_m2": -7.66, "asymmetry": 0.29, "Vzz_axis": "at 88° to the line to its nearest atom, an H", "isotope": "14N", "quadrupole_coupling_size_MHz": 3.79, "highest_NQR_line_MHz": 3.11}}}, "structure": {"cell": {"a": 5.222, "b": 8.906, "c": 13.52, "alpha": 75.07, "beta": 81.93, "gamma": 82.29}, "sites": [["C", "2i", 0.0294, 0.2721, 0.4346], ["C", "2i", 0.1038, 0.9498, 0.7347], ["C", "2i", 0.1485, 0.1678, 0.9401], ["C", "2i", 0.1451, 0.7932, 0.7838], ["C", "2i", 0.1916, 0.6228, 0.5373], ["C", "2i", 0.2206, 0.324, 0.3611], ["C", "2i", 0.2365, 0.4421, 0.85], ["C", "2i", 0.2893, 0.0201, 0.6586], ["C", "2i", 0.3563, 0.2805, 0.9045], ["C", "2i", 0.3693, 0.7027, 0.7554], ["C", "2i", 0.4362, 0.7839, 0.1704], ["C", "2i", 0.4446, 0.2296, 0.3248], ["C", "2i", 0.4705, 0.2977, 0.9993], ["C", "2i", 0.4881, 0.0687, 0.3697], ["H", "2i", -0.0099, 0.2098, 0.9908], ["H", "2i", 0.0736, -0.0178, 0.244], ["H", "2i", 0.0249, 0.1503, 0.4749], ["H", "2i", 0.0036, 0.7391, 0.8439], ["H", "2i", 0.0681, 0.148, 0.8751], ["H", "2i", 0.2028, 0.4489, 0.327], ["H", "2i", 0.2364, 0.0555, 0.9823], ["H", "2i", 0.2602, 0.1436, 0.6218], ["H", "2i", 0.2681, 0.7171, 0.1929], ["H", "2i", 0.3218, 0.3519, 0.0483], ["H", "2i", 0.3458, 0.0126, 0.429], ["H", "2i", 0.3671, 0.9037, 0.1329], ["H", "2i", 0.3665, 0.6313, 0.0218], ["H", "2i", 0.3952, 0.4952, 0.1848], ["H", "2i", 0.4607, 0.8174, 0.9554], ["H", "2i", 0.5079, 0.6178, 0.4449], ["H", "2i", 0.5184, 0.787, 0.2397], ["O", "2i", 0.0014, 0.4758, 0.8464], ["O", "2i", 0.2322, 0.4838, 0.583], ["O", "2i", 0.3497, 0.6921, 0.4585], ["N", "2i", 0.4161, 0.5455, 0.8074]], "relaxed_in": "r²SCAN+rVV10", "starting_structure": "a measured one from the Crystallography Open Database"}, "ground_state": {"method": "r²SCAN+rVV10", "program": "dft", "energy_above_hull_meV_per_atom": 138, "magnetic_order": "none"}, "notes_on_the_results": {"notes": ["By Löwdin's projections, N's p orbital along the axis of Vzz holds 1.60 electrons, and the two across it 1.24 each on average. These counts move charge from anions to cations, so they compare only between sites with like neighbours, and to about 0.03 electron. In our tests such counts followed large changes of a gradient, but not always those of about 10%.", "Where the asymmetry is near 1, Vzz's sign and axis say little.", "The remaining notes are on the crystal's structure and ground state.", "Its volume ends 7% smaller than in the measured structure from which it began. The calculation leaves out thermal and zero-point expansion."]}, "run_times": {"this_property": ["r²SCAN+rVV10 single point with electric field gradients (70 atoms, 80 k-points): 55 s on 16 vCPUs (Intel Xeon).", "r²SCAN+rVV10 single point (70 atoms, 80 k-points): 62 s on 16 vCPUs (Intel Xeon).", "Together these used 31 vCPU-minutes."]}}